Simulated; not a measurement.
{"series": "Ru(tmm)(CO)3* + O* → Ru(tmm)(CO)2* + CO2* (tmm is trimethylenemethane, C4H6), on the clean faces of conductors", "what_changes": "the face", "about": "These values are gathered from the members' own records, and the series may have further members that aren't given here. A pair of members is compared in the methods that have both. The methods disagree on it if two put it in opposite orders, each by more than any stated margin, and it's otherwise too close to tell if one is within that margin. Signs are counted likewise. A percentage is null where the mean size is within the margin. Agreement between methods doesn't show that they're right.", "quantities": [{"quantity": "the reaction's energy, in eV", "methods_and_checks": ["Plane-wave PAW DFT. rev-vdW-DF2 made the structures and vibrations, from starts that learned potentials proposed, and r²SCAN+rVV10, optB88-vdW and RPBE are single points on those structures. optB88-vdW is close kin to rev-vdW-DF2, so their agreement shows little, and RPBE has no dispersion, so it binds large fragments too weakly. A star marks what is adsorbed. Each fragment is alone in its cell on a clean face, where a film that grows is crowded and rough. Energies are electronic, with no zero-point energy unless they say so. Against 9 binding energies of H, O and small molecules on Ru, Rh and Ir, derived from measurements, the mean absolute error was 0.33 eV (29% of the mean size) in rev-vdW-DF2, 0.49 (43%) in r²SCAN+rVV10, 0.33 (29%) in optB88-vdW and 0.29 (25%) in RPBE. In rev-vdW-DF2, all of them were too strong. RPBE's error is mostly that of NH₃ and two alkanes, which it binds too weakly or not at all. In rev-vdW-DF2, 7 differences between them of over 0.2 eV (0.61 on average) were 25% off, and 100% had the right sign. So rev-vdW-DF2 missed our pass mark (0.2 eV and 25%, with differences under 50% off and 85% right in sign). Trends between faces are barely tested. No measured case had a halogen, a precursor or a large ligand, or was on Mo or a compound. In all 26 whole reactions that were checked against tabulated enthalpies (of metal halides, carbonyls and RuO₄), all four methods put the way from the gaseous precursor to the film too far uphill, by a mean 1.6 to 1.9 eV a molecule (47% to 57% of the mean size). Their spread doesn't show this error, and how it's shared among the steps is unknown."], "members": [{"member": "Ru(0001)", "rev-vdW-DF2": 0.6, "r²SCAN+rVV10": 0.66, "optB88-vdW": 0.6, "RPBE": 0.53}, {"member": "Ru(10-11)", "rev-vdW-DF2": 0.42, "r²SCAN+rVV10": 0.39, "optB88-vdW": 0.39, "RPBE": 0.68}, {"member": "Ru(10-15)", "rev-vdW-DF2": -0.02, "r²SCAN+rVV10": -0.14, "optB88-vdW": 0.05, "RPBE": 0.26}], "agreement": {"margin": 0.05, "all methods but RPBE": {"on_each_member's_sign": {"agree": 2, "disagree": 0, "too_close_to_tell": 1}, "on_each_pair's_order": {"agree": 3, "disagree": 0}}, "all methods": {"on_each_member's_sign": {"agree": 2, "disagree": 1}, "on_each_pair's_order": {"agree": 2, "disagree": 1}}, "r²SCAN+rVV10 against rev-vdW-DF2": {"on_each_member's_sign": {"agree": 2, "disagree": 0, "too_close_to_tell": 1}, "on_each_pair's_order": {"agree": 3, "disagree": 0}, "mean_difference": -0.03, "mean_absolute_difference_as_percent_of_the_mean_size": 20.2, "mean_absolute_difference_in_changes_between_members_as_percent_of_their_mean_size": 29.0}, "optB88-vdW against rev-vdW-DF2": {"on_each_member's_sign": {"agree": 2, "disagree": 0, "too_close_to_tell": 1}, "on_each_pair's_order": {"agree": 3, "disagree": 0}, "mean_difference": 0.0133, "mean_absolute_difference_as_percent_of_the_mean_size": 9.6, "mean_absolute_difference_in_changes_between_members_as_percent_of_their_mean_size": 16.1}, "RPBE against rev-vdW-DF2": {"on_each_member's_sign": {"agree": 2, "disagree": 0, "too_close_to_tell": 1}, "on_each_pair's_order": {"agree": 2, "disagree": 1}, "mean_difference": 0.157, "mean_absolute_difference_as_percent_of_the_mean_size": 58.7, "mean_absolute_difference_in_changes_between_members_as_percent_of_their_mean_size": 56.5}}}, {"quantity": "the barrier, as the rise from the reactants to the highest of them, the top and the products, in eV", "methods_and_checks": ["Plane-wave PAW DFT. rev-vdW-DF2 made the structures and vibrations, from starts that learned potentials proposed, and r²SCAN+rVV10, optB88-vdW and RPBE are single points on those structures. optB88-vdW is close kin to rev-vdW-DF2, so their agreement shows little, and RPBE has no dispersion, so it binds large fragments too weakly. A star marks what is adsorbed. Each fragment is alone in its cell on a clean face, where a film that grows is crowded and rough. Energies are electronic, with no zero-point energy unless they say so. Against 15 barriers of small molecules on Ru, Rh, Ir and NiAl, derived from measurements (three are those of functionals that match molecular beams, one of them RPBE), the mean absolute error was 0.41 eV (46% of the mean size) in rev-vdW-DF2, 0.50 (55%) in r²SCAN+rVV10, 0.35 (39%) in optB88-vdW and 0.16 (18%) in RPBE. On average rev-vdW-DF2 put the 7 from the gas 0.56 eV (77%) too low, the 5 splittings on the surface 0.29 eV (31%) too low and the 3 recombinations 0.28 eV (22%) too high. In rev-vdW-DF2, 29 differences between them of over 0.2 eV (0.87 on average) were 58% off, and 86% had the right sign. So rev-vdW-DF2 missed our pass mark (0.2 eV and 25%, with differences under 50% off and 85% right in sign). RPBE met it. Trends between faces are barely tested. No measured case had a halogen, a precursor or a large ligand, or was on Mo or a silicide. In all 26 whole reactions that were checked against tabulated enthalpies (of metal halides, carbonyls and RuO₄), all four methods put the way from the gaseous precursor to the film too far uphill, by a mean 1.6 to 1.9 eV a molecule (47% to 57% of the mean size). Their spread doesn't show this error, and how it's shared among the steps is unknown."], "members": [{"member": "Ru(0001)", "note": "On the lowest proposed path DFT couldn't converge this step's saddle, so the barrier is only an estimate, which may be too high or too low.", "rev-vdW-DF2": 1.52, "r²SCAN+rVV10": 1.67, "optB88-vdW": 1.52, "RPBE": 1.56}, {"member": "Ru(10-11)", "note": "On the lowest proposed path DFT couldn't converge this step's saddle, so the barrier is only an estimate, which may be too high or too low.", "r²SCAN+rVV10": 2.0, "optB88-vdW": 1.82}, {"member": "Ru(10-15)", "note": "On the lowest proposed path DFT couldn't converge this step's saddle, so the barrier is only an estimate, which may be too high or too low. ", "r²SCAN+rVV10": 1.2, "optB88-vdW": 1.17, "RPBE": 1.41}]}]}